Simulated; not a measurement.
{"material": "amorphous Y₂O₃", "defect": "Hf in place of Y", "method": "These results are calculated by density functional theory, in the hybrid HSE06 unless a key names another functional. The film is modelled by 6 periodic cells, with no surface, which were chosen from 12 for a low energy and a wide gap. First the learned potential PET-MAD-S 1.6 quenched them from the melt at about 600 K/ps, with springs to keep hot anions from pairing. r²SCAN then aged each by keeping whichever of over 100 local disturbances lowered it, and r²SCAN+rVV10 relaxed it to zero stress. Plain r²SCAN then relaxed its atoms once more. Each site is a random Y atom of a cell. The film only relaxes about the defect, and isn't melted or annealed with it, so an impurity that was there during growth may be bonded otherwise. Our plane-wave PAW DFT code relaxed each charge at fixed volume and spin, first in r²SCAN (500 eV) from distorted starts and from the neighbouring charges' structures, and then in HSE06 (450 eV) from the best of those, at the k-point (¼, ¼, ¼), with Γ too for the band edges. Spin–orbit coupling and zero-point motion are left out. Charged cells have Kumagai and Oba's correction, and vertical levels that of Gake et al., both in our own code, with the film's dielectric constants from perturbation theory in r²SCAN, at Γ in one to three of its cells.", "known_error": "In our tests, mostly on vacancies, H and main-group guests in oxides and nitrides, a site's thermodynamic level in HSE06 moved by 0.05 eV in VASP at the same structures (root mean square), by 0.2 in a cell four times as large, and by 0.2 with 60% more starts, which moved a mean of six sites by 0.1. Most hardly moved, and a few by 1 eV or more. Those starts moved HSE06's vertical levels by 0.4 eV, and formation energies in both HSE06 and r²SCAN by 0.2, apart from two sites in Si₃N₄. Where we compared them, HSE06's gaps of such cells lay from about 1.5 eV under measured ones (SiO₂ and AlN) to about 1 over (Nb₂O₅), so whether a level near an edge is in a real film's gap isn't settled.", "check_against_measurements": "In HSE06, eleven vertical levels in amorphous oxides were 0.9 eV from measured absorption, photoemission and detrapping energies (root mean square), which misses our bar of 0.6, though an absorption also has the attraction that these leave out. The error in a change was 1.2 eV, against 2.1 for predicting none. HSE06's thermodynamic levels in two silicate glasses failed against redox potentials in melts: under 80% of pairs were in order, and changes were worse than predicting none. A melt compensates each charge and these cells don't, and the errors follow the defect's charge, by about 1 eV for each unit.", "definitions": "A level is the Fermi level at which two relaxed charges are equal in energy, whatever barrier lies between them. A vertical level keeps the atoms of its first charge, and has no attraction between electron and hole. Each method's edges are its own highest filled and lowest empty levels of the same cell with nothing added. They can be tail states, and they and the film's own traps can lie on the miscoordinated atoms that a fast quench leaves. U is the level at which a charge gains an electron less that at which it loses one. It is given only at sites where every carrier is on or beside the defect, and the spin on the Hf changes in both steps with no bond between anions made or broken, so its mean needn't be the difference of the mean levels. A carrier counts as spread if under about half of it lies in a sphere of 15 atoms' volume. So small a cell can't hold a shallow, hydrogen-like state. A state with no unpaired electron is spin-restricted. Each method has its own state of each charge, which is the lowest that it found, except that one with a spread carrier has to be 0.7 eV lower to count, and one with a carrier trapped elsewhere 0.5 eV. Charges that weren't tried can be lower, as the film itself can trap further carriers. A bond is any contact within 0.45 Å of the covalent radii's sum that no third atom bridges at over 80°. Formation energies have the Fermi level at the method's own valence edge, and exchange atoms with hcp Hf and hcp Y. They leave out what the glass itself gained, where undoing the defect shows a gain. If the Hf held all the change, its formal valence would be the charge plus 3. An atom's spin or share is that in its Voronoi cell.", "charges_tried": ["+1", "0", "−1"], "site": "1 of 6", "place_angstrom": [5.57, 5.92, 9.46], "bonds_of_the_Y_that_was_there_in_r2scan": "O at 2.15, O at 2.18, O at 2.19, O at 2.26, O at 2.49, O at 2.51 Å", "the_host_cells_atoms_by_number_of_bonds_in_r2scan": {"O": {"3": 5, "4": 50, "5": 8}, "Y": {"5": 7, "6": 25, "7": 10}}, "structure_before_relaxing_made_from_the_r2scan_host": {"lattice_angstrom": [[11.447, -0.63, -0.244], [-0.638, 11.466, -0.022], [-0.244, -0.023, 11.673]], "positions_angstrom": {"O1": [-1.3, 8.05, 9.41], "O2": [4.0, 6.81, 1.07], "O3": [8.8, 2.86, 5.85], "O4": [5.78, 7.63, 10.73], "O5": [1.81, 8.59, 10.9], "O6": [0.43, 0.44, 5.36], "O7": [6.65, 5.48, 5.06], "O8": [5.07, 10.52, 9.45], "O9": [8.83, 3.55, 8.6], "O10": [-0.7, 9.16, 1.56], "O11": [3.19, 5.46, 10.07], "O12": [2.24, 10.98, 5.9], "O13": [8.28, -0.29, 6.14], "O14": [6.26, 0.09, 3.66], "O15": [3.52, 0.38, 0.17], "O16": [0.03, 3.44, 5.48], "O17": [-0.06, -0.43, 8.0], "O18": [3.64, 8.21, 5.31], "O19": [1.57, 3.21, 3.0], "O20": [1.84, 8.87, 2.62], "O21": [0.8, 0.23, 2.47], "O22": [4.72, 2.77, 2.0], "O23": [3.01, 5.08, 6.77], "O24": [7.94, 8.95, 0.89], "O25": [8.37, 0.71, 9.54], "O26": [5.53, 4.9, 7.53], "O27": [2.99, 2.26, 8.83], "O28": [9.39, 0.52, 3.33], "O29": [6.64, 1.1, 11.92], "O30": [5.51, 8.12, 3.34], "O31": [0.7, 2.22, -0.08], "O32": [1.08, 6.11, 1.84], "O33": [-0.35, 8.97, 4.67], "O34": [5.81, 2.56, 5.43], "O35": [0.27, 5.18, 10.81], "O36": [4.89, 10.85, 6.35], "O37": [9.27, 5.97, 3.02], "O38": [9.59, -0.06, 0.45], "O39": [6.35, 5.49, 1.85], "O40": [11.61, 1.63, 8.48], "O41": [9.11, 3.28, -0.02], "O42": [0.09, 5.55, 8.01], "O43": [2.23, 10.83, 8.69], "O44": [5.15, 9.82, 0.6], "O45": [5.81, 1.82, 8.56], "O46": [5.98, 4.23, 10.79], "O47": [6.59, 8.0, 6.32], "O48": [10.36, 3.0, 2.43], "O49": [-0.21, 10.53, -0.76], "O50": [1.36, 8.22, 7.58], "O51": [3.91, 5.42, 4.12], "O52": [2.92, 2.34, 5.83], "O53": [8.22, 9.22, 4.02], "O54": [7.69, 6.01, 8.68], "O55": [8.14, 9.51, 9.65], "O56": [3.49, 0.3, 3.05], "O57": [7.76, 3.11, 3.06], "O58": [9.33, 6.18, -0.13], "O59": [0.42, 6.11, 4.71], "O60": [4.09, 7.62, 8.34], "O61": [9.28, 5.51, 5.91], "O62": [2.62, 3.92, 0.46], "O63": [9.37, 8.07, 6.42], "Y64": [1.16, 10.48, 4.11], "Y65": [1.22, 10.2, 0.86], "Y66": [7.77, 1.39, 4.68], "Y67": [0.34, 4.14, 1.16], "Y68": [1.62, 0.89, 7.28], "Y69": [4.86, 6.48, 6.02], "Y70": [3.28, 9.46, 7.07], "Y71": [6.36, 11.52, 7.91], "Y72": [11.13, 6.74, 6.16], "Y73": [9.8, 5.29, 9.64], "Y74": [4.41, 0.82, 4.96], "Y75": [7.59, 4.46, 6.9], "Y76": [2.62, 1.95, 1.62], "Y77": [8.35, 4.93, 1.28], "Y78": [1.99, 4.41, 4.89], "Y79": [5.32, 0.27, 1.66], "Y80": [4.69, 4.58, 0.61], "Y81": [-2.12, 10.66, 2.46], "Y82": [8.75, 1.7, 1.48], "Y83": [0.02, 1.93, 3.84], "Y84": [0.39, 9.52, 9.13], "Y85": [10.55, 3.02, 7.24], "Y86": [8.13, 7.09, 4.72], "Y87": [9.85, 4.14, 4.25], "Y88": [2.1, 6.53, 0.02], "Y89": [10.53, 0.22, 10.05], "Y90": [3.43, 7.42, 3.22], "Y91": [7.4, 2.61, 10.11], "Y92": [9.57, 10.1, 5.76], "Y93": [6.12, 7.79, 1.3], "Y94": [7.08, 10.56, -0.57], "Y95": [2.21, 6.3, 8.28], "Y96": [4.32, 3.16, 7.29], "Y97": [4.16, 0.7, 9.82], "Y98": [1.54, 3.42, 10.1], "Y99": [4.05, 8.82, 10.4], "Y100": [8.08, 8.0, 8.1], "Y101": [6.09, 9.63, 4.83], "Y102": [5.78, 4.07, 3.63], "Y103": [9.33, 8.27, 11.15], "Y104": [-0.12, 7.55, 2.96], "Hf105": [5.57, 5.92, 9.46]}}, "gap_in_hse06_ev": 5.4, "gap_in_r2scan_ev": 4.39, "levels": [{"charges": "+1/0", "above_valence_edge_in_hse06_ev": 4.55, "below_conduction_edge_in_hse06_ev": 0.86, "above_valence_edge_in_r2scan_ev": 3.72, "notes_on_hse06": ["Here a carrier lies mainly on the film's atoms beyond the defect's first neighbours at charge 0, in a trap that the film has anyway or that the defect made."]}, {"charges": "0/−1", "above_valence_edge_in_hse06_ev": 4.63, "below_conduction_edge_in_hse06_ev": 0.78, "above_valence_edge_in_r2scan_ev": 3.85, "notes_on_hse06": ["Here a carrier lies mainly on the film's atoms beyond the defect's first neighbours at charge 0 and −1, in a trap that the film has anyway or that the defect made."]}], "states_in_hse06": [{"charge": "+1", "unpaired_electrons": 0, "lowest_of_the_charges_tried_at_fermi_levels": "below 4.55 eV", "formation_energy_in_r2scan_ev": -2.74, "correction_included_in_hse06_ev": 0.17, "bonds_of_the_added_Hf": "O at 2.00, O at 2.01, O at 2.06, O at 2.06, O at 2.30, O at 2.36 Å", "unpaired_electrons_tried_in_either_method": [0], "starts": {"HSE06": 1, "r²SCAN": 7}, "largest_force_ev_per_angstrom": 0.03, "relaxed_positions_of_atoms_that_moved_over_0.15_angstrom": {"O4": [5.67, 7.37, 10.75], "O41": [8.95, 3.31, -0.03], "O46": [5.82, 4.29, 10.53], "O54": [7.48, 6.07, 8.77], "O60": [4.22, 7.49, 8.32]}}, {"charge": "0", "unpaired_electrons": 1, "carriers": "some trapped elsewhere in the film", "lowest_of_the_charges_tried_at_fermi_levels": "above 4.55 eV and below 4.63 eV", "formation_energy_in_r2scan_ev": 0.98, "bonds_of_the_added_Hf": "O at 1.99, O at 2.01, O at 2.07, O at 2.08, O at 2.29, O at 2.35 Å", "atoms_with_most_spin": [{"atom": "Y97", "spin": 0.22, "from_the_added_atom_angstrom": 5.4, "bonds": "O at 2.19, O at 2.21, O at 2.31, O at 2.35, O at 2.37 Å"}, {"atom": "Y98", "spin": 0.18, "from_the_added_atom_angstrom": 4.7, "bonds": "O at 2.18, O at 2.30, O at 2.31, O at 2.31, O at 2.32, O at 2.67 Å"}, {"atom": "Y80", "spin": 0.13, "from_the_added_atom_angstrom": 3.3, "bonds": "O at 2.18, O at 2.21, O at 2.25, O at 2.30, O at 2.43, O at 2.61 Å"}], "other_minima": [{"uncorrected_energy_over_this_in_hse06_ev": 0.79, "unpaired_electrons": 1, "carriers": "on or beside the defect"}], "unpaired_electrons_tried_in_either_method": [1], "starts": {"HSE06": 3, "r²SCAN": 9}, "largest_force_ev_per_angstrom": 0.029, "relaxed_positions_of_atoms_that_moved_over_0.15_angstrom": {"O4": [5.6, 7.51, 10.63], "O8": [5.2, 10.58, 9.49], "O11": [3.37, 5.38, 10.0], "O15": [3.52, 0.18, 0.25], "O17": [0.09, -0.46, 7.92], "O27": [2.93, 2.05, 8.64], "O32": [0.89, 6.13, 1.74], "O35": [0.36, 5.12, 10.68], "O43": [2.54, 10.43, 8.99], "O46": [6.04, 4.44, 10.62], "O54": [7.45, 6.12, 8.69], "O60": [4.14, 7.49, 8.27], "O62": [2.56, 4.1, 0.54], "Y68": [1.51, 1.03, 7.12], "Y98": [1.7, 3.3, 10.13], "Y99": [3.94, 8.95, 10.33]}}, {"charge": "−1", "unpaired_electrons": 0, "carriers": "some trapped elsewhere in the film", "lowest_of_the_charges_tried_at_fermi_levels": "above 4.63 eV", "formation_energy_in_r2scan_ev": 4.82, "correction_included_in_hse06_ev": 0.04, "bonds_of_the_added_Hf": "O at 2.00, O at 2.05, O at 2.09, O at 2.10, O at 2.20, O at 2.32 Å", "shortest_new_or_shortened_unbridged_contacts_between_the_films_cations": ["Y80–Y97 at 3.95 Å"], "trapped_pairs": [{"what": "a pair of electrons", "mainly_on": [{"atom": "Y97", "share": 0.21, "from_the_added_atom_angstrom": 5.4, "bonds": "O at 2.21, O at 2.23, O at 2.33, O at 2.37, O at 2.38, Y at 3.95 Å"}, {"atom": "Y80", "share": 0.2, "from_the_added_atom_angstrom": 3.4, "bonds": "O at 2.16, O at 2.19, O at 2.26, O at 2.37, O at 2.57, Y at 3.95 Å"}, {"atom": "Y98", "share": 0.11, "from_the_added_atom_angstrom": 4.7, "bonds": "O at 2.17, O at 2.25, O at 2.30, O at 2.30, O at 2.41, O at 2.74 Å"}, {"atom": "Y76", "share": 0.11, "from_the_added_atom_angstrom": 6.4, "bonds": "O at 2.11, O at 2.24, O at 2.29, O at 2.34, O at 2.38, O at 2.86 Å"}]}], "other_minima": [{"uncorrected_energy_over_this_in_hse06_ev": 0.23, "unpaired_electrons": 0}, {"uncorrected_energy_over_this_in_hse06_ev": 0.32, "unpaired_electrons": 2}, {"uncorrected_energy_over_this_in_hse06_ev": 0.89, "unpaired_electrons": 2}], "unpaired_electrons_tried_in_either_method": [0, 2], "starts": {"HSE06": 4, "r²SCAN": 16}, "largest_force_ev_per_angstrom": 0.014, "relaxed_positions_of_atoms_that_moved_over_0.15_angstrom": {"O2": [3.92, 7.5, 1.0], "O4": [5.67, 7.52, 10.64], "O5": [1.94, 7.96, 10.27], "O11": [3.54, 5.27, 10.04], "O15": [3.72, -0.6, -0.02], "O18": [3.87, 8.39, 5.25], "O21": [0.69, 0.18, 2.58], "O22": [4.74, 2.69, 2.16], "O24": [8.03, 8.84, 0.82], "O27": [2.96, 2.13, 8.63], "O30": [5.72, 7.99, 3.33], "O31": [0.91, 2.14, 0.04], "O32": [0.99, 6.15, 1.7], "O35": [0.44, 5.04, 10.69], "O39": [6.25, 5.35, 1.66], "O44": [5.5, 9.85, 0.7], "O46": [6.23, 4.41, 10.58], "O49": [-0.06, 10.41, -0.74], "O50": [1.42, 8.2, 7.43], "O54": [7.5, 6.11, 8.67], "O55": [8.3, 9.53, 9.68], "O56": [3.4, 0.23, 2.86], "O58": [9.48, 6.12, -0.14], "O60": [4.22, 7.39, 8.15], "O62": [2.71, 4.14, 0.61], "Y65": [1.17, 10.32, 1.09], "Y73": [10.0, 5.26, 9.65], "Y80": [4.85, 3.99, 0.31], "Y88": [2.34, 6.31, 0.06], "Y89": [10.58, 0.04, 9.88], "Y90": [3.54, 7.55, 3.22], "Y98": [1.73, 3.21, 10.17], "Y99": [3.91, 8.98, 10.77]}}]}